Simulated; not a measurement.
{"formula": "Ba2InO3I", "space_group": "P4/nmm", "property": "Bader charges", "method": {"name": "r²SCAN+rVV10, with Bader's analysis of the density", "program": "our DFT code", "known_error": "In our tests on over 100 crystals, our DFT code's and VASP's mean charges of an element differed by 0.01 e in the median, and by about 0.3 e at most, in perchlorates, where our DFT code's match a calculation with all the electrons."}, "notes": ["A Bader charge is not an oxidation state: in a salt it's usually smaller, and in an alloy it also counts how the atoms share the space.", "Our own script averages the atoms' charges, and gives any maximum of the density on a bond between two like atoms of a non-metal or metalloid to those atoms.", "The values leave out spin–orbit coupling.", "The remaining notes are on the crystal's structure and ground state.", "The gap of an oxide of Zn, Cd, In or tetravalent Sn in r²SCAN+rVV10 is often half the real one.", "With spin–orbit coupling a gap in r²SCAN+rVV10 is usually too narrow, so it needn't be nearer the real one than the gap without."], "structure": {"origin_choice": 2, "cell": {"a": 4.26, "c": 16.757}, "sites": [["Ba", "2c", 0.25, 0.25, 0.0845], ["Ba", "2c", 0.25, 0.25, 0.3116], ["In", "2c", 0.25, 0.25, 0.8096], ["O", "2c", 0.25, 0.25, 0.9338], ["O", "4f", 0.75, 0.25, 0.2104], ["I", "2c", 0.25, 0.25, 0.5869]], "relaxed_in": "r²SCAN+rVV10", "starting_structure": "a calculated one, made by putting other elements into a structure from the Materials Project or the Crystallography Open Database and relaxing it with the learned potential PET-OMat"}, "values": {"mean_charges_e": {"Ba": 1.52, "In": 1.83, "O": -1.38, "I": -0.72}, "mean_basin_volumes_Å3": {"Ba": 24.4, "In": 12.6, "O": 15.2, "I": 45.2}}, "ground_state": {"method": "r²SCAN+rVV10", "program": "our DFT code", "energy_above_hull_meV_per_atom": 0, "magnetic_order": "none"}, "run_times": {"this_property": ["Our DFT code, r²SCAN+rVV10 single point with Bader charges (14 atoms, 144 k-points): 56 s on 4 vCPUs (Intel Xeon)."]}}